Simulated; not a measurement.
{"defect": "interstitial Na", "place": "2.2 Å into the amorphous SiO₂ from interface 2, strained Si₀.₇₅Ge₀.₂₅(001) under SiO₂", "stack": "SiO₂ on strained Si₀.₇₅Ge₀.₂₅(001)", "series": ["interstitial Na in a stack of SiO₂ on strained Si₀.₇₅Ge₀.₂₅(001), by its depth at interface 2, strained Si₀.₇₅Ge₀.₂₅(001) under SiO₂"], "model": "The clean cell has 208 atoms and is 10.9 × 10.9 Å in the plane. It repeats 18 Å of Si₀.₇₅Ge₀.₂₅ and 12 Å of amorphous SiO₂, with no vacuum. In the plane the Si₀.₇₅Ge₀.₂₅ has r²SCAN's lattice constant of Si (a = 5.444 Å). The alloy is ordered, but its atoms that bond to the film's anions are all Si, and so are those that bear H. Its band edges are those of a 16-atom cell of another order, which in r²SCAN lay within 0.06 eV (about 10% of the gap) of the mean of six random 64-atom ones. The film is one small, fully bonded network of about 2.2 g/cm³, which stands in for the glass. The channel's atoms with one, two and three bonds to O number 2, 5 and 2 at interface 1, and 2, 5 and 0 at interface 2. The cell has the bonds of a model of SiO₂ on Si(001). That is one of 48 networks that were annealed by switching bonds under a model of springs, with six H atoms on chosen sorts of site. The learned potential PET-MAD relaxed the lowest, and r²SCAN chose among eight for a low energy, a clean gap, a small field in the channel and a usual density. The cell was aged until 47 anneals and pushes with PET-MAD proposed nothing that r²SCAN put 0.01 eV lower. r²SCAN then relaxed its atoms and its period. A real interface has many local structures, and this is only one. The disorder of so small a cell leaves a built-in field of about 0.5 V/nm in the film, in HSE06, which shifts its levels with depth. The alloy's order has two planes of pure Si and two of half Ge in turn, which a trend with depth will follow. The three planes beside interface 2 have no Ge.", "method": "Plane-wave PAW DFT in our DFT code, with waves that fade out about a cutoff of 510 eV and end at 561, the one k-point (¼, ¼, ¼) and 0.01 eV of Gaussian smearing. The meta-GGA r²SCAN and the screened hybrid HSE06 each relaxed all the atoms, at a fixed lattice. The learned potential PET-MAD, which knows no charge, relaxed 106 starts near this site and proposed 18 forms. Rough neutral single points, and then the relaxed states' orbitals, suggested which charges could be stable with the Fermi level between about -1.6 and 2.5 eV on HSE06's scale below. No charge past ±4 was tried, nor past ±2 in a cell that differs from the clean one only by an O atom or an added H. r²SCAN relaxed the likeliest forms, and some that were built by rule, with the charge +1 or 0. In each charge that it held, it also relaxed any new form among the lowest two that another learned potential found from those forms and 32 or more distortions. That search had two rounds, whose starts and forms are counted together, repeats included. The second had more and other distortions, and handed up to twice as many forms to r²SCAN. HSE06 relaxed the lowest of them and further starts, with the charge +1. Each charge's lowest state was then solved again, in every functional, with a free spin and a search for lower electronic states. A charge counts only if it stays at the defect. Its periodic images are removed by this study's own solution of Komsa and Pasquarello's model, with a Gaussian charge and a fitted dipole between layers of calculated permittivity, lined up at the far atoms. As a check, HSE06 relaxed each state again in a cell of twice the area, without that search. A layer's band edges are calculated apart, in the same functional on a k-mesh, and lined up by the potential at its inner atoms. They are the bulk material's, and lack a thin layer's confinement, though a monolayer's are those of the lone sheet. A crystal's have r²SCAN's shift from spin–orbit coupling, which nothing else has, and a glass's lie in the tails of its bands. No energy has vibrations or temperature.", "known_errors": "Against 10 measured levels of dangling bonds at Si and SiC under SiO₂, HSE06 was 0.58 eV off on average (28% of the gap). That failed our check, as it did no better between like cases than predicting no change. On Si its +1/0 levels were on average 0.31 eV too low (28%), and its 0/−1 levels 0.13 eV too high (12%). On SiC those of a C adatom over a second-layer C, which may not be the measured centre, were 2.01 eV too high (62%). Against 46 measured levels of main-group defects in bulk crystals, placed in the middle of such stacks' channels, HSE06 gave a value for 43, and was 0.13 eV off on average (7% of the gap). That missed our marks, but beat predicting no change between like cases. Against 24 measured levels of transition metals placed likewise, HSE06 was 0.18 eV off on average (13% of the gap). That passed our check. Against 9 measured levels in insulators, which are less surely assigned, HSE06 gave a value for 7, and was 0.54 eV off on average (8% of the insulator's calculated gap), mostly too low. That missed our marks, but beat predicting no change between like cases. Against 36 measured valence offsets at insulators, HSE06 was 0.73 eV off on average (36% of their size), mostly too low. That missed our marks, but beat predicting no change between like cases. HSE06's isotropic hyperfine couplings were a median of 22% from 9 measured ones. That missed our marks, but beat predicting no change between like cases. A 4×4 k-mesh moved r²SCAN's formation energies of seven defects by up to 0.03 eV (about 1%) in a stack on Si that is 12 Å wide, and a Si vacancy's by 0.18 eV (about 5%) in one of 11 Å. The search for forms had one round unless the method says two, and it can miss a lower one, above all in a glass. After one round, a harder search put some charge over 0.1 eV lower in r²SCAN in 18 of 70 random defects, by 0.55 eV on average (19% of those formation energies) and up to 1.3. After two, a third round did so in 8 of 50 others, by 0.47 eV on average (23% of those formation energies) and up to 1.0. A state with fewer than two unpaired electrons had our DFT code's light search for lower electronic states, and its standard one lowered none of 180 such states. In 139 defects, VASP's r²SCAN levels on the same structures differed by 0.02 eV on average (0.8% of the first layer's HSE06 gap).", "notes": ["Other charges were tried only in r²SCAN, which gave none that HSE06 took up. This cell can't show a shallow level.", "The defect may have further levels in its own layer's wider gap, since a charge whose orbital lies in the bands of Si₀.₇₅Ge₀.₂₅ can't be kept on it here."], "conventions": "Edges, levels and orbitals count from each functional's own valence edge of Si₀.₇₅Ge₀.₂₅, where that layer comes nearest to the defect. A formation energy has the Fermi level there, and exchanges atoms with bcc Na. A solid element has its r²SCAN structure, a dense k-mesh, and no spin unless it's Cr, Mn, Fe, Co or Ni. A hybrid's energy for a metal is a doubtful zero, as the program often warned there of an unstable state, and its search lowered Co and Ni by 0.1 to 0.3 eV an atom. Atoms keep their numbers in the clean stack. The near atoms' places count from the defect's centre, with z across the layers. Each is at its periodic image nearest that, so a bond may cross the cell's edge. An IAO charge is an atom's charge in our DFT code's intrinsic atomic orbitals.", "band_edges_eV": {"HSE06": {"Si₀.₇₅Ge₀.₂₅": {"valence": 0.0, "conduction": 0.91}, "amorphous SiO₂": {"valence": -4.26, "conduction": 3.22}}, "HISS": {"Si₀.₇₅Ge₀.₂₅": {"valence": 0.0, "conduction": 1.17}, "amorphous SiO₂": {"valence": -4.77, "conduction": 3.77}}, "TASK": {"Si₀.₇₅Ge₀.₂₅": {"valence": 0.0, "conduction": 0.84}, "amorphous SiO₂": {"valence": -4.01, "conduction": 4.49}}, "r²SCAN": {"Si₀.₇₅Ge₀.₂₅": {"valence": 0.0, "conduction": 0.57}, "amorphous SiO₂": {"valence": -3.64, "conduction": 2.72}}, "G₀W₀ from HSE06, in the bulk crystal, on HSE06's scale, with no like correction to the defect's levels": {"known_error": "G₀W₀'s edges aren't shown to be better than the hybrids'. It has no vertex terms or vibrations, its gap of Si is 1.41 eV, or 26% over the 1.12 measured at room temperature, and a start from r²SCAN made seven crystals' gaps 6 to 15% narrower.", "Si₀.₇₅Ge₀.₂₅": {"valence": -0.55, "conduction": 0.63}}}, "lowest held charges as the Fermi level rises through the gap of Si₀.₇₅Ge₀.₂₅": {"HSE06": ["+1"], "HISS": ["+1"], "TASK": ["+1"], "r²SCAN": ["+1"]}, "charge_states": [{"charge": "+1", "formation_energy_eV": {"HSE06": -1.6, "HISS": -1.86, "r²SCAN": -1.55}, "in_HSE06": {"net_spin_moment_mu_B": 0, "atoms": [{"atom": "Na209", "bonds_angstrom": {"O185": 2.24, "H110": 2.328, "O159": 2.368, "O146": 2.404}, "bond_angles_degrees": [85.9, 92.0, 103.3, 109.8, 118.1, 134.6], "iao_charge": 0.84}], "new_bonds_angstrom": {"H110–Na209": 2.33, "O146–Na209": 2.4, "O159–Na209": 2.37, "O185–Na209": 2.24}, "largest_move_of_a_host_atom_angstrom": {"within 5 Å": 0.08, "beyond": 0.05}, "included_correction_for_periodic_images_eV": 0.13, "near_atoms_angstrom": {"Na209": [0.0, 0.0, 0.0], "O185": [0.82, 1.51, 1.44], "H110": [-1.39, -0.91, 1.63], "O159": [-1.15, 0.13, -2.06], "O146": [1.03, -2.17, -0.08], "O170": [-2.18, 1.91, -0.36], "Si116": [-0.15, -3.07, -0.81], "O186": [-1.51, -2.83, 0.02], "Si140": [-2.27, 1.33, -1.88], "O199": [2.79, 1.66, -0.25], "Si129": [1.93, 2.55, 0.8], "Si8": [0.59, 1.06, 3.07], "Si118": [-0.54, -1.01, -3.1], "O194": [-0.37, -2.4, -2.27], "Si7": [-1.11, -0.68, 3.08], "O176": [0.9, -0.44, -3.48], "Si139": [2.34, -2.71, 0.78]}}, "change of HSE06's formation energy in a cell of twice the area, eV": -0.01, "higher_forms_without_the_electronic_search": {"r²SCAN": [{"eV_higher": 1.01, "net_spin_moment_mu_B": 0, "new_bonds_angstrom": {"Si9–Na209": 3.07, "Si12–Na209": 2.99, "H111–Na209": 2.05, "O156–Na209": 2.3, "O187–Na209": 2.26, "O207–Na209": 2.42}}, {"eV_higher": 2.13, "net_spin_moment_mu_B": 0, "new_bonds_angstrom": {"Si3–Na209": 2.54, "Si9–Na209": 2.93, "Si11–Na209": 2.87, "Si12–Na209": 2.8, "Si16–Na209": 2.84, "Si17–Na209": 2.72, "Si24–Na209": 2.75, "O156–Na209": 2.29, "O160–Na209": 2.49}}]}}], "charges_tried_and_not_held": {"r²SCAN": {"0": "an electron lay in the stack's own empty states, wholly or in part"}}, "agreement_of_the_functionals": {"formation_energies_of_one_sign": "1 of 1"}, "run_times": ["r²SCAN relaxation in our DFT code (208 atoms): 37 s on 16 vCPUs (AMD EPYC).", "search of the defect's forms with the learned potential PET-MAD, 2 runs (209 atoms): 541 to 565 s each on 16 vCPUs (AMD EPYC).", "r²SCAN single point with a search for lower states in our DFT code (208 atoms): 97 s on 16 vCPUs (AMD EPYC).", "r²SCAN rough single points on the proposed forms in our DFT code, 3 runs (209 atoms): 28 to 109 s each on 16 vCPUs (AMD EPYC 9755, Intel Xeon 6975P-C).", "r²SCAN relaxation in our DFT code, 7 runs (209 atoms): 11 to 20 s each on one H100.", "relaxations with a learned potential, and not DFT, 2 runs (209 atoms): 7 to 12 s each on one shared H100.", "r²SCAN single point with a search for lower states in our DFT code (209 atoms): 11 s on one H100.", "HSE06 relaxation in our DFT code (208 atoms): 221 s on 16 vCPUs (AMD EPYC).", "HSE06 single point with a search for lower states in our DFT code, 2 runs (208 to 209 atoms): 30 to 34 s each on one H100.", "HSE06 relaxation in our DFT code, 3 runs (209 to 417 atoms): 14 to 29 s each on one H100.", "HISS single point with a search for lower states in our DFT code (209 atoms): 46 s on one H100.", "HISS single point with a search for lower states in our DFT code (208 atoms): 58 s on one H200.", "TASK single point with a search for lower states in our DFT code (209 atoms): 11 s on one H100.", "TASK single point with a search for lower states in our DFT code (208 atoms): 91 s on 16 vCPUs (AMD EPYC).", "HSE06 relaxation in our DFT code (416 atoms): 40 s on one H200."]}